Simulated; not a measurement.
{"formula": "Ag2HPO4", "space_group": "P3_112", "property": "electric field gradients and quadrupole couplings", "method": {"name": "r²SCAN", "program": "dft", "known_error": "In our tests on 74 crystals, 83 quadrupole couplings of various elements lay typically 10% from the measured ones, and within 25% four times in five, though small ones can be far off."}, "notes": ["The gradients are for atoms at rest. Vzz is the tensor's principal value of largest size. A coupling is the size of eQVzz/h, for the isotope's tabulated quadrupole moment Q (Stone, IAEA, INDC(NDS)-0833, 2021). A site's number counts its element's sites in the structure's order.", "Our tests had no ²H. Where water or a CH₃, NH₃ or NH₄ group turns, a measured coupling is an average, and can be far smaller.", "The remaining notes are on the crystal's structure and ground state.", "r²SCAN puts Cu's and Ag's filled d levels too high, so such a compound's gap is typically 0.8 to 1.5 eV too narrow, and can close."], "values": {"sites": {"Ag1": {"Vzz_1e21_V_per_m2": -12.8, "asymmetry": 0.01}, "Ag2": {"Vzz_1e21_V_per_m2": -13.4, "asymmetry": 0.04}, "H": {"Vzz_1e21_V_per_m2": 0.55, "asymmetry": 0.15, "isotope": "2H", "quadrupole_coupling_size_MHz": 0.038, "highest_NQR_line_MHz": 0.03}, "P": {"Vzz_1e21_V_per_m2": 1.0, "asymmetry": 0.63}, "O1": {"Vzz_1e21_V_per_m2": 8.97, "asymmetry": 0.56, "Vzz_axis": "towards a neighbouring P", "isotope": "17O", "quadrupole_coupling_size_MHz": 5.55, "highest_NQR_line_MHz": 1.58}, "O2": {"Vzz_1e21_V_per_m2": 8.68, "asymmetry": 0.46, "Vzz_axis": "towards a neighbouring P", "isotope": "17O", "quadrupole_coupling_size_MHz": 5.37, "highest_NQR_line_MHz": 1.55}}}, "structure": {"cell": {"a": 6.319, "c": 8.628}, "sites": [["Ag", "3a", 0.0695, 0.9305, "1/3"], ["Ag", "3a", 0.8003, 0.1997, "1/3"], ["H", "3b", 0.352, 0.648, "5/6"], ["P", "3a", 0.4923, 0.5077, "1/3"], ["O", "6c", 0.1778, 0.4687, 0.8819], ["O", "6c", 0.4065, 0.1466, 0.7466]], "relaxed_in": "r²SCAN", "starting_structure": "a measured one from the Crystallography Open Database"}, "ground_state": {"method": "r²SCAN", "program": "dft", "energy_above_hull_meV_per_atom": 4, "magnetic_order": "none"}, "notes_on_the_results": {"notes": ["By Löwdin's projections, O1's p orbital along the axis of Vzz holds 1.53 electrons, and the two across it 1.79 each on average; O2's p orbital along the axis of Vzz holds 1.57 electrons, and the two across it 1.79 each on average. These counts move charge from anions to cations, so they compare only between sites with like neighbours, and to about 0.03 electron. In our tests such counts followed large changes of a gradient, but not always those of about 10%."]}, "run_times": {"this_property": ["r²SCAN single point with electric field gradients (24 atoms, 180 k-points): 35 s on 4 vCPUs (AMD EPYC).", "r²SCAN single point (24 atoms, 180 k-points): 35 s on 4 vCPUs (AMD EPYC).", "Together these used 4.7 vCPU-minutes."]}}